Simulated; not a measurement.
{"formula": "Au2SiTe4", "space_group": "I-42m", "property": "optical response and colour of a metal", "method": {"name": "r²SCAN+rVV10", "program": "dft", "known_error": "In our tests on 21 metals, its reflectance near 633 nm missed the measured one by 4 percentage points in the median, but by 19 to 28 in copper, TiN and AuAl₂, and in an earlier test by 38 in VN."}, "notes": ["The spectrum is that of independent particles, without local fields or spin–orbit coupling. The free electrons' damping isn't calculated, but taken as 0.1 eV. The transitions between bands are smeared by 0.1 eV, and their lifetimes, which would smooth peaks and dips, are left out.", "A reflectance is a flat surface's at normal incidence, and the colour is that of its mirror reflection in daylight. They and ε are means over polarisations. The film is free-standing and has that mean ε, and the sunlight is AM1.5G. The sphere is far smaller than the wavelength, and a value for a range is a mean over photon energy. The dip is the lowest clear local minimum from 390 to 750 nm, and its place is only rough.", "r²SCAN+rVV10 puts the filled d bands of Au too high, so any transitions from them begin too low, in a true metal by some tenths of an eV.", "The lowest plasmon is taken as the first energy at which ε₁ rises through zero with an ε₂ under 2, or under 5 if that zero is sharp. The strongest peak of energy loss can lie far higher. Over 8 eV ε₁ often grazes zero, so the plasmon can be many eV wide, and another zero could have counted. Its energy hasn't been tested against measurement."], "values": {"unscreened_plasma_energy_of_free_electrons_eV": 2.56, "least_unscreened_plasma_energy_over_polarisations_eV": 2.39, "polarisation_of_plasmon_and_onset": "along c", "lowest_plasmon_eV": 14.51, "interband_onset_eV": null, "reflectance_percent": {"450 nm": 28, "550 nm": 21, "633 nm": 24, "650 nm": 24}, "permittivity_at_633_nm": {"ε1": 3.3, "ε2": 4.8}, "dip_in_reflectance": {"wavelength_nm": 530, "reflectance_percent": 21}, "interband_ε2": {"0.5 eV": 47, "0.75 eV": 19, "1 eV": 20, "1.25 eV": 13, "1.5 eV": 6.2, "2 eV": 4.9, "3 eV": 9.2, "5 eV": 7.2}, "colour_CIELAB": {"L*": 54, "a*": 9, "b*": -9, "C*": 13}, "sunlight_absorbed_by_an_opaque_piece_percent": 57, "daylight_through_a_10_nm_film_percent": 63, "width_of_hyperbolic_range_eV": 0.0, "absorption_of_a_small_sphere_in_water_um2_per_um3": {"400 to 700 nm": 13, "700 to 1350 nm": 15}, "mean_interband_ε2_from_800_to_2500_nm": 18}, "structure": {"cell": {"a": 5.834, "c": 12.076}, "sites": [["Au", "4d", 0, 0.5, 0.25], ["Si", "2a", 0, 0, 0], ["Te", "8i", 0.2358, 0.2358, 0.3926]], "relaxed_in": "r²SCAN+rVV10", "starting_structure": "a calculated one from the Alexandria database"}, "ground_state": {"method": "r²SCAN+rVV10", "program": "dft", "energy_above_hull_meV_per_atom": 104, "magnetic_order": "none"}, "notes_on_the_results": {"notes": ["The free electrons' plasma energy is 2.56 eV (2.4 across c and 2.9 along c). The plasmon is given for light polarised along c, where the crystal conducts best. That polarisation's ε₁ first rises through zero at 1.47 eV, but with an ε₂ of 5.2 that is too damped to count as a plasmon. The lowest zero that is sharp, or has little loss, is the plasmon at 14.51 eV.", "Up to 8 eV, the mean ε₂ of the transitions between bands has a local peak of 12 at 3.6 eV. For light polarised along c, the ε₂ of the transitions between bands is already over 1 at 0.3 eV, the lowest energy that is looked at, so no onset is given. A clear window, in which it stays under 1 just above the plasmon, is looked for only where the plasmon lies under 5 eV.", "At 633 nm, depending on the polarisation, it reflects 22% across c and 28% along c, a contrast of 6 points.", "Between 0.5 and 5 eV, a small sphere of it in water absorbs with its most prominent peak at 1.71 eV, where its cross-section for each volume is 32 μm² per μm³ and ε is −2.4 + 4.0i for the polarisation that absorbs most. By 5 eV that cross-section has risen further, to 68. The sphere's plasmon needs ε₁ near −3.5 and a small ε₂.", "From 3.76 eV to 4.59 eV, ε₁ is negative for one polarisation and positive for another, and that is the widest of several such stretches. But to count as hyperbolic it has to be larger in size than ε₂ in both, and no such range is 0.05 eV wide. Within that stretch it comes nearest at 4.24 eV, where ε is 2.1 + 12i across c and −1.7 + 10i along c."]}, "run_times": {"this_property": ["r²SCAN+rVV10 single point with independent-particle optics (7 atoms, 288 k-points, 144-point k-mesh for the optics, 110 bands, k·p interpolation between the k-points): 34 s on 4 vCPUs (AMD EPYC)."]}}